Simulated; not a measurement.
{"formula": "LiCaGaP2", "space_group": "C2/m", "property": "orbital make-up of the electronic states", "method": {"name": "r²SCAN, with Löwdin's projections of the states", "program": "our DFT code", "known_error": "In our tests on 61 crystals, our DFT code and VASP agreed within 0.05 eV on a centre and 1 point on a share nine times in ten, but another choice of orbitals often changes a share by 10 to 60% of itself, and typically moves a centre by 0.1 eV, or by 0.3 for an early metal's d and 0.7 for a metal's p."}, "notes": ["Our DFT code projects the states on free atoms' orbitals, made orthogonal by Löwdin's method, and our own script averages over energy, so counts and shares are approximate.", "A shell's centre is the mean energy of the middle 80% of its filled states, over all its element's atoms, and its marks are the means around their 10% and 90% points. Its count includes its share of the bonds, so a formally empty shell has one too.", "Energies are from the valence-band top, and states are counted down to −17 eV. A shell may have gaps between its marks, so its centre is a mean and needn't be a level. Weight in a distant band can pull a mark far out, and the centre too.", "The shares of the highest filled and the lowest empty state are means over any states that are degenerate with them. Those within 0.3 eV can differ, since a flatter band nearby can outweigh that state.", "The rest of the states lies in shells that aren't named, such as most elements' outer s, or in no orbital, as between the atoms. Most metals' empty p shells aren't projected on, so their neighbours' counts and shares take in part of that weight.", "The empty d shell of Ca is projected on for the shares, and not for the counts.", "The d shell of Ca is wide enough to take in part of the neighbours' states, so its weight in the filled states can be too high.", "The remaining notes are on the crystal's structure and ground state.", "The gap in r²SCAN is typically 20 to 30% too narrow, by our tests."], "values": {"filled_shells": {"Ga 4s": {"electrons_per_atom": 1.0, "centre_eV": -7.47, "lower_mark_eV": -11.6, "upper_mark_eV": -4.7}, "Ga 4p": {"electrons_per_atom": 2.0, "centre_eV": null, "lower_mark_eV": null, "upper_mark_eV": -2.0}, "P 3p": {"electrons_per_atom": 4.4, "centre_eV": -2.24, "lower_mark_eV": -4.9, "upper_mark_eV": -0.8}}, "shares_within_0.3_eV_of_the_valence_band_top_percent": {"P 3p": 91, "Ca 3d": 5, "Ga 4p": 1, "the rest": 3}, "shares_within_0.3_eV_of_the_conduction_band_bottom_percent": {"Ca 3d": 22, "P 3p": 19, "Ga 4s": 17, "Ga 4p": 16, "the rest": 26}, "shares_of_the_highest_filled_state_percent": {"P 3p": 96, "Ca 3d": 2, "the rest": 2}, "shares_of_the_lowest_empty_state_percent": {"Ca 3d": 25, "Ga 4p": 19, "P 3p": 17, "Ga 4s": 16, "the rest": 23}}, "structure": {"cell": {"a": 13.402, "b": 3.956, "c": 9.644, "beta": 127.67}, "sites": [["Li", "4i", 0.149, 0, 0.4209], ["Ca", "4i", 0.294, 0, 0.8598], ["Ga", "4i", 0.4602, 0, 0.313], ["P", "4i", 0.0722, 0, 0.8569], ["P", "4i", 0.3325, 0, 0.4104]], "relaxed_in": "r²SCAN", "starting_structure": "a calculated one from the Alexandria database"}, "ground_state": {"method": "r²SCAN", "program": "our DFT code", "energy_above_hull_meV_per_atom": 39, "magnetic_order": "none"}, "notes_on_the_results": {"notes": ["Part of Ga 4p lies far down, among the s bands, which pull its lower mark down to −10.2 eV, and can pull its centre too, which comes out at −5.15 eV, so neither is given as a value."]}, "run_times": {"this_property": ["Our DFT code, r²SCAN single point with density of states, 2 runs (10 atoms, 7×7×7 k-mesh, 15×15×15 k-mesh for the density of states): 64 to 65 s each on 16 vCPUs (Intel Xeon).", "Of these, the runs added for the analysis of the shells (methods run: r²SCAN) used 17 vCPU-minutes.", "Of these, the runs added for the analysis of the band edges (methods run: r²SCAN) used 17 vCPU-minutes.", "A calculation may also rest on runs that weren't added for it."]}}